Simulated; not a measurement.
{"material": "amorphous SiO₂/largely crystalline HfO₂ with an oxide layer of 75% Al and 25% Ag", "family": "dipole layers between amorphous silica and largely crystalline hafnia", "design": {"dopant": "Al", "codopant": "Ag", "share": 25}, "added_cations_1e14_per_cm2": {"Ag": 1.81, "Al": 5.44}, "method": "Learned potentials made this structure. NEP89 quenched the two films, and PET-MAD relaxed them, and then, with every mass set to 25 u, melted the middle of the stack at 5000 K, held it at 3200 K for 4.5 ps, cooled it to 1400 K in 9 ps and then to 100 K, and relaxed it. r²SCAN at 500 eV (PAW, Γ point, dipole correction) then relaxed it for up to 12 steps, towards 0.12 eV/Å. Atoms tagged 0 stayed where the potentials put them, and those tagged 2 moved as one body. The undoped stacks' and crystalline oxides' values were calculated beforehand in the DFT code, with the same PAW files. A threshold shift is the vacuum step of a blank, which is the same stack with a layer of HfO₂, less this stack's.", "check_against_measurements": "This method missed its check: for six elements, differences between mean shifts were 0.32 V off, where 0.25 was allowed and predicting no change gives 0.44. That supports a large change's direction, and not its size. The other quantities are unchecked. No measured shift was compared for Ag. Measured with Al alone, in other stacks: +40 mV for each 10¹⁴/cm² (Suarez-Segovia et al., IEEE Electron Device Letters), and +0.12 V for 0.56 nm of its oxide (Zheng et al., IEEE Transactions on Electron Devices, 2022).", "limits": "There is no silicon channel, gate metal or fixed charge, and the layer was put at the interface by hand. The potentials have no explicit long-range electrostatics. PET-MAD's energies favour large dipoles more than r²SCAN's do, so it probably exaggerates differences between layers. The slab's free faces can set its gap. The melt's height is fixed by an assumed volume for each oxide, which the added thickness mostly repeats.", "note": "This is one small glass. Its step scatters from glass to glass by 0.6 to 1.2 V, depending on the layer, so only the mean of many is a prediction. A state's shares are as the DFT code divides it among the atoms, and another division would give other shares.", "zero_of_the_shifts": "The blank only adds HfO₂ to HfO₂, which should shift nothing, yet its vacuum step lies 0.26 ± 0.05 V from that of the stack with no layer, for an unknown cause. So the zero of these shifts is unsure by about that much, and those from the blank were mostly more negative than the measured ones.", "threshold_shift_of_all_cells_V": {"mean": -0.353, "standard_error": 0.078, "cells": 125, "mean_from_the_stack_with_no_layer": -0.095}, "r2SCAN": {"vacuum_step_hafnia_less_silica_eV": -1.129, "slab_gap_eV": 3.673, "highest_filled_state_shares": {"Si": 0.0, "O": 0.47, "Hf": 0.04, "Al": 0.0, "Ag": 0.49}, "lowest_empty_state_shares": {"Si": 0.0, "O": 0.49, "Hf": 0.48, "Al": 0.0, "Ag": 0.02}, "threshold_shift_V": -0.704, "largest_force_left_eV_per_angstrom": 0.083, "dopants": {"Ag": {"effective_coordination_number": 5.44, "oxygen_bond_angstrom": 2.512, "share_of_its_oxygens_on_Si": 0.31, "share_of_its_oxygens_on_Hf": 0.69}, "Al": {"effective_coordination_number": 4.15, "oxygen_bond_angstrom": 1.791, "share_of_its_oxygens_on_Si": 0.65, "share_of_its_oxygens_on_Hf": 0.4}}, "Si_O_Si_bridges": 40, "oxygens_on_one_Si": 16, "O_O_bonds": 0}, "structure_from_the_learned_potentials": {"cell_angstrom": [10.5, 10.5, 29.0], "elements": "Si O O O O Si O Si O O O O O O O O Si O O O O Si Si O Si Si Si Si O O O O O O O O O Si O O O Si Si O O O Si O Si Si Si Si O O Si O O O O O O O Si Si O O Si Si O Si O O Hf O O O Hf O O Hf O Hf Hf Hf O O O Hf Hf Hf O O O O O O O O O O O Hf O Hf Hf O O O Hf Hf O Hf O Hf O O O O O Hf Hf O O O O O Hf O O O O Hf Hf O Hf O O O O O O O Hf Hf Al O Al O O O Al Ag O Al O Ag O O O Al O Al", "tags": "111110011001101000000000011101110111111111001001100110110110101100000001212111111121211212121212122122221121111111212222212221112212211122221222111111111111111111", "positions_angstrom": [[5.253, 7.607, 12.748], [6.022, 4.467, 11.985], [10.427, 9.53, 12.96], [4.978, 0.352, 13.203], [4.076, 0.169, 10.634], [8.188, 0.898, 7.089], [1.486, 5.811, 5.44], [3.978, 10.185, 12.179], [0.335, 6.306, 12.236], [5.612, 6.841, 7.436], [10.018, 4.666, 8.699], [8.773, 2.218, 11.606], [9.576, 4.867, 13.998], [2.063, 1.444, 8.06], [8.724, 9.092, 10.739], [3.98, 1.221, 6.111], [5.26, 0.381, 6.682], [0.76, 6.857, 7.755], [5.217, 0.581, 8.283], [10.128, 4.132, 6.193], [8.543, 2.496, 7.416], [6.962, 6.324, 8.235], [1.515, 7.2, 6.349], [6.756, 0.891, 6.277], [4.861, 9.972, 9.391], [1.265, 5.223, 11.481], [10.33, 2.403, 11.17], [8.1, 1.774, 13.011], [9.312, 0.175, 6.115], [1.409, 10.223, 10.229], [8.382, 5.466, 11.641], [2.61, 4.945, 12.302], [3.102, 7.544, 6.563], [0.714, 1.559, 12.274], [4.362, 3.871, 13.895], [4.099, 8.57, 12.139], [6.263, 9.445, 10.018], [9.938, 3.497, 14.826], [6.212, 7.034, 11.585], [0.003, 1.783, 9.681], [6.623, 5.474, 9.586], [5.953, 3.822, 13.476], [1.259, 4.335, 6.153], [4.125, 8.691, 8.698], [1.62, 5.746, 10.003], [7.865, 5.227, 7.37], [2.407, 1.551, 6.43], [8.758, 7.437, 13.298], [9.35, 6.005, 12.834], [0.943, 5.465, 8.576], [9.067, 4.085, 7.448], [7.758, 9.162, 9.441], [6.614, 2.346, 13.237], [0.387, 9.993, 7.979], [0.074, 9.61, 14.683], [5.678, 0.685, 18.208], [1.448, 0.438, 5.734], [9.011, 2.277, 14.242], [10.049, 6.14, 16.487], [7.754, 7.709, 8.668], [0.368, 3.891, 11.318], [8.077, 10.421, 8.434], [6.829, 5.598, 11.178], [3.438, 5.212, 13.676], [0.643, 8.482, 5.796], [5.111, 9.277, 6.358], [0.287, 9.986, 6.356], [4.492, 8.036, 7.241], [2.027, 2.975, 5.696], [0.948, 0.635, 8.98], [1.867, 4.512, 7.656], [9.081, 9.587, 15.222], [8.382, 9.728, 22.022], [1.014, 3.019, 14.585], [4.501, 9.722, 23.508], [5.881, 3.138, 19.656], [9.523, 0.865, 19.281], [4.464, 9.143, 16.758], [4.39, 5.365, 18.733], [4.577, 7.355, 17.649], [0.586, 9.952, 19.513], [1.344, 7.984, 19.528], [0.547, 0.967, 23.119], [1.348, 6.732, 16.07], [7.266, 0.98, 21.738], [6.042, 7.364, 19.043], [8.322, 9.76, 19.903], [5.798, 0.974, 23.132], [6.123, 5.03, 19.657], [3.139, 6.213, 22.027], [10.066, 7.345, 18.806], [1.692, 9.715, 23.546], [8.478, 2.51, 19.706], [4.501, 6.216, 23.509], [8.112, 5.943, 19.758], [1.693, 6.212, 23.546], [0.786, 0.5, 15.02], [6.946, 6.228, 23.56], [1.696, 2.713, 23.545], [2.414, 6.337, 20.039], [4.551, 4.472, 21.544], [0.549, 7.965, 23.123], [4.547, 0.97, 21.547], [0.548, 4.465, 23.122], [1.61, 2.351, 16.591], [9.908, 3.528, 16.456], [4.504, 2.724, 23.501], [0.519, 4.623, 18.943], [6.856, 2.266, 18.221], [8.065, 7.951, 19.106], [2.426, 5.63, 14.852], [2.194, 0.796, 19.391], [2.419, 3.969, 17.208], [9.444, 5.116, 18.053], [9.794, 0.979, 21.535], [2.841, 2.678, 19.936], [9.798, 7.973, 21.539], [4.551, 7.964, 21.55], [9.751, 9.728, 23.493], [5.798, 4.475, 23.134], [8.384, 6.228, 22.027], [6.523, 0.143, 15.568], [7.269, 7.976, 21.742], [6.947, 2.726, 23.554], [6.944, 9.726, 23.551], [0.979, 8.351, 15.09], [2.509, 4.495, 19.136], [3.088, 1.611, 15.223], [2.02, 0.965, 21.731], [9.752, 6.223, 23.5], [7.766, 8.512, 17.28], [8.382, 2.729, 22.023], [3.137, 9.716, 22.029], [2.355, 7.393, 17.693], [4.628, 0.644, 16.497], [3.009, 9.499, 19.867], [9.796, 4.476, 21.538], [2.025, 7.963, 21.737], [7.269, 4.482, 21.743], [2.021, 4.464, 21.732], [0.63, 1.72, 18.348], [9.754, 2.724, 23.495], [5.8, 7.972, 23.136], [3.137, 2.716, 22.024], [6.082, 4.491, 16.314], [7.865, 0.104, 12.996], [1.837, 1.47, 13.945], [6.761, 4.537, 14.675], [4.496, 6.422, 13.503], [7.254, 4.501, 17.761], [7.946, 10.05, 16.467], [7.442, 7.078, 15.387], [5.654, 2.774, 16.62], [6.365, 10.169, 13.915], [8.403, 0.84, 17.589], [5.497, 9.741, 19.907], [5.36, 6.121, 16.372], [6.235, 8.453, 13.717], [2.954, 1.04, 17.613], [8.756, 9.012, 12.463], [2.518, 0.07, 12.832], [1.055, 10.357, 11.867]]}, "structure_after_r2SCAN": {"cell_angstrom": [10.5, 10.5, 29.0], "elements": "Si O O O O Si O Si O O O O O O O O Si O O O O Si Si O Si Si Si Si O O O O O O O O O Si O O O Si Si O O O Si O Si Si Si Si O O Si O O O O O O O Si Si O O Si Si O Si O O Hf O O O Hf O O Hf O Hf Hf Hf O O O Hf Hf Hf O O O O O O O O O O O Hf O Hf Hf O O O Hf Hf O Hf O Hf O O O O O Hf Hf O O O O O Hf O O O O Hf Hf O Hf O O O O O O O Hf Hf Al O Al O O O Al Ag O Al O Ag O O O Al O Al", "tags": "111110011001101000000000011101110111111111001001100110110110101100000001212111111121211212121212122122221121111111212222212221112212211122221222111111111111111111", "positions_angstrom": [[5.409, 7.735, 12.622], [6.054, 4.523, 11.973], [10.249, 9.498, 12.946], [4.828, 0.446, 13.122], [4.012, 0.174, 10.581], [8.188, 0.898, 7.089], [1.486, 5.811, 5.44], [3.871, 10.188, 12.118], [0.369, 6.352, 12.158], [5.612, 6.841, 7.436], [10.018, 4.666, 8.699], [8.791, 2.477, 11.5], [9.675, 4.909, 13.926], [2.063, 1.444, 8.06], [8.658, 9.077, 10.786], [3.98, 1.221, 6.111], [5.26, 0.381, 6.682], [0.76, 6.857, 7.755], [5.217, 0.581, 8.283], [10.128, 4.132, 6.193], [8.543, 2.496, 7.416], [6.962, 6.324, 8.235], [1.515, 7.2, 6.349], [6.756, 0.891, 6.277], [4.861, 9.972, 9.391], [1.384, 5.299, 11.474], [10.385, 2.47, 11.132], [8.112, 1.935, 12.869], [9.312, 0.175, 6.115], [1.353, 10.2, 10.223], [8.44, 5.465, 11.564], [2.768, 5.245, 12.282], [3.102, 7.544, 6.563], [0.608, 1.489, 12.231], [4.411, 4.064, 13.922], [4.148, 8.593, 12.084], [6.252, 9.459, 10.024], [10.015, 3.506, 14.684], [6.281, 7.055, 11.463], [0.031, 1.827, 9.649], [6.631, 5.428, 9.55], [5.982, 3.918, 13.474], [1.259, 4.335, 6.153], [4.125, 8.691, 8.698], [1.673, 5.768, 9.966], [7.865, 5.227, 7.37], [2.407, 1.551, 6.43], [8.736, 7.378, 13.303], [9.397, 6.022, 12.761], [0.943, 5.465, 8.576], [9.067, 4.085, 7.448], [7.752, 9.163, 9.454], [6.593, 2.415, 13.202], [0.387, 9.993, 7.979], [-0.092, 9.646, 14.625], [5.527, 0.715, 18.086], [1.448, 0.438, 5.734], [9.02, 2.358, 14.112], [9.908, 6.089, 16.484], [7.754, 7.709, 8.668], [0.618, 3.872, 11.358], [8.077, 10.421, 8.434], [6.883, 5.598, 11.125], [3.573, 5.457, 13.682], [0.643, 8.482, 5.796], [5.111, 9.277, 6.358], [0.287, 9.986, 6.356], [4.492, 8.036, 7.241], [2.027, 2.975, 5.696], [0.948, 0.635, 8.98], [1.867, 4.512, 7.656], [8.892, 9.679, 15.118], [8.134, 9.806, 21.947], [1.078, 3.031, 14.388], [4.253, 9.799, 23.433], [5.678, 3.19, 19.571], [9.353, 0.958, 19.204], [4.284, 9.135, 16.606], [4.233, 5.444, 18.645], [4.431, 7.351, 17.52], [0.38, 9.995, 19.405], [1.188, 8.061, 19.451], [0.299, 1.045, 23.044], [1.193, 6.729, 16.011], [7.019, 1.057, 21.664], [5.832, 7.513, 18.933], [8.11, 9.868, 19.827], [5.551, 1.052, 23.057], [5.93, 5.06, 19.601], [2.891, 6.29, 21.953], [9.844, 7.35, 18.782], [1.444, 9.792, 23.471], [8.276, 2.572, 19.658], [4.253, 6.294, 23.435], [7.864, 6.076, 19.757], [1.446, 6.29, 23.472], [0.681, 0.509, 14.954], [6.699, 6.306, 23.485], [1.448, 2.791, 23.471], [2.24, 6.407, 19.956], [4.303, 4.55, 21.47], [0.302, 8.043, 23.048], [4.3, 1.047, 21.472], [0.3, 4.542, 23.047], [1.482, 2.417, 16.492], [10.053, 3.419, 16.291], [4.256, 2.802, 23.426], [0.369, 4.649, 18.927], [6.682, 2.311, 18.145], [7.828, 8.079, 19.054], [2.529, 5.872, 14.832], [2.01, 0.87, 19.298], [2.285, 4.046, 17.132], [9.29, 5.338, 18.204], [9.546, 1.057, 21.46], [2.657, 2.746, 19.856], [9.551, 8.051, 21.464], [4.304, 8.042, 21.475], [9.504, 9.806, 23.418], [5.55, 4.552, 23.059], [8.137, 6.306, 21.953], [6.371, 0.207, 15.446], [7.022, 8.054, 21.667], [6.699, 2.803, 23.479], [6.696, 9.803, 23.476], [0.741, 8.366, 15.122], [2.355, 4.555, 19.054], [3.025, 1.578, 15.128], [1.773, 1.042, 21.656], [9.505, 6.3, 23.426], [7.642, 8.619, 17.215], [8.135, 2.806, 21.948], [2.889, 9.793, 21.954], [2.161, 7.425, 17.615], [4.453, 0.608, 16.386], [2.786, 9.546, 19.786], [9.548, 4.554, 21.464], [1.777, 8.041, 21.663], [7.021, 4.559, 21.669], [1.773, 4.542, 21.658], [0.478, 1.786, 18.282], [9.507, 2.802, 23.42], [5.552, 8.05, 23.062], [2.889, 2.794, 21.949], [6.101, 4.565, 16.254], [7.857, 0.312, 12.838], [1.774, 1.416, 13.865], [6.855, 4.601, 14.645], [4.728, 6.613, 13.556], [7.192, 4.565, 17.756], [7.775, 10.146, 16.376], [7.662, 7.045, 15.429], [5.603, 2.882, 16.528], [6.338, 10.479, 13.734], [8.249, 0.923, 17.502], [5.232, 9.776, 19.788], [5.379, 6.181, 16.312], [6.532, 8.753, 13.283], [2.811, 1.069, 17.54], [8.465, 8.993, 12.535], [2.392, -0.037, 12.775], [0.883, 10.271, 11.839]]}, "run_times": ["melt and quench of 2 cells with the learned potential PET-MAD, 64 runs (162 atoms): 2,179 to 6,500 s each on 4 vCPUs (AMD EPYC, Intel Xeon).", "r²SCAN relaxation, 127 runs (162 atoms): 92 to 948 s each on 16 vCPUs (AMD EPYC, Intel Xeon).", "HSE06 single point, 4 runs (162 atoms): 328 to 1,134 s each on 16 vCPUs (AMD EPYC, Intel Xeon)."]}